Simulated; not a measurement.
{"formula": "AlNbO4", "space_group": "C2/m", "property": "point defect", "of": {"defect": "Nb on Al's site"}, "method": {"name": "HSE06 supercell at one k-point, with the atoms held where r²SCAN left them after a search in PBEsol, and corrected for its size", "program": "VASP 6.6.1, with our DFT code for the band gap and the permittivities, and pydefect 0.10.1 for the correction"}, "notes": ["Charges from +2 to −2 were calculated, in a supercell of 96 atoms whose images lie 10.0 Å apart. There, at one mean-value k-point, away from Γ, VASP relaxed 20 defect structures with PBEsol, and then, with r²SCAN, the best at each charge that the defect held. A relaxation stops, often at its first step in the second functional, once it is predicted to gain under 4 meV more in the first or 8 meV in the second, and that gain is counted. One that runs out of steps may have up to 50 meV left. The size correction (after Kumagai and Oba) uses a static permittivity of 8.0 to 14.4 by axis.", "VASP then ran HSE06 on five of the defect's structures and on the perfect cell, with the atoms held. Those are the states that were stable in r²SCAN or might become so, with any other spin that lay lowest in PBEsol but that neither of the two could hold, and the hybrid hasn't tested any other charge. The valence-band top is the perfect cell's highest level, moved by r²SCAN's step from its k-point to the true top, and the gap of 4.7 eV is HSE06's by our DFT code.", "Each charge's spin was chosen at a k-point that splits degenerate levels, and in PBEsol unless another came close there, so a higher one may be the true one. Only the nearest neighbours are listed, so longer bonds may be left out.", "The remaining notes are on the crystal's structure and ground state.", "A crystal with this formula and space group has been made, but this one began from another, predicted structure, and needn't have the same arrangement of atoms.", "In a wide-gap oxide of Ti, V, Nb, Ta, Mo or W, the gap in r²SCAN is typically 0 to 15% below the measured edge of absorption, by our tests."], "caution": "Some of these results are doubtful; see the notes after them.", "structure": {"cell": {"a": 11.828, "b": 3.769, "c": 6.611, "beta": 105.91}, "sites": [["Al", "4i", 0.0994, 0, 0.1814], ["Nb", "4i", 0.1905, 0, 0.7521], ["O", "4i", 0.0624, 0, 0.8778], ["O", "4i", 0.1291, 0, 0.4748], ["O", "4i", 0.2659, 0, 0.1721], ["O", "4i", 0.3651, 0, 0.8056]], "relaxed_in": "r²SCAN", "starting_structure": "a calculated one from the Materials Project"}, "values": {"host_band_gap_eV": 4.67, "stable_charges": [2, 1, 0, -1, -2], "transition_levels": [{"charges": "+2/+1", "above_valence_band_eV": 3.38, "below_conduction_band_eV": 1.29}, {"charges": "+1/0", "above_valence_band_eV": 3.63, "below_conduction_band_eV": 1.04}, {"charges": "0/-1", "above_valence_band_eV": 4.01, "below_conduction_band_eV": 0.66}, {"charges": "-1/-2", "above_valence_band_eV": 4.54, "below_conduction_band_eV": 0.13}]}, "ground_state": {"method": "r²SCAN", "program": "our DFT code", "energy_above_hull_meV_per_atom": 51, "magnetic_order": "none"}, "notes_on_the_results": {"notes": ["As the Fermi level rises through the gap, the defect's charge goes from +2 to +1, then 0, then −1, then −2. (+2/+1) lies 3.38 eV above the valence-band top and 1.29 eV below the conduction-band bottom. (+1/0) lies 3.63 eV above the valence-band top and 1.04 eV below the conduction-band bottom. (0/−1) lies 4.01 eV above the valence-band top and 0.66 eV below the conduction-band bottom. (−1/−2) lies 4.54 eV above the valence-band top and 0.13 eV below the conduction-band bottom.", "Counting from the valence-band top, the study from r²SCAN's energies, in the same gap, has (+2/+1) at 3.37 eV; (+1/0) at 3.64 eV; (0/−1) at 3.99 eV; (−1/−2) at 4.56 eV.", "At a charge of +2, it has 6 O at 1.90 to 2.14 Å, where Al had 6 O at 1.84 to 1.99 Å. At a charge of +1, with one unpaired electron and 69% of the atoms' spin on two Nb, it has 6 O at 1.90 to 2.14 Å, where Al had 6 O at 1.84 to 1.99 Å. At a charge of 0, with two unpaired electrons and 84% of the atoms' spin on three Nb, it has 6 O at 2.00 to 2.12 Å, where Al had 6 O at 1.84 to 1.99 Å. At a charge of −1, with one unpaired electron and 82% of the atoms' spin on three Nb, it has 6 O at 2.01 to 2.12 Å, where Al had 6 O at 1.84 to 1.99 Å. At a charge of −2, it has 6 O at 2.03 to 2.15 Å, where Al had 6 O at 1.84 to 1.99 Å.", "At a charge of −2, HSE06 leaves a force of 0.9 eV/Å, net of any in the perfect cell, on an atom, so that state might gain up to some tenths of an eV by relaxing.", "Where Nb has a partly filled d or f shell, its levels are less sure, since its structures and spins come from semilocal functionals, and a hybrid too can misplace such a shell. That near the conduction-band bottom, and at so high a charge, (−1/−2) may not lie in the gap at all, given the error of the correction for the cell's size.", "In r²SCAN another spin lay about as low at a charge of 0. The hybrid may not have been run with that spin, so such a charge may be more stable than it seems here.", "In the study in r²SCAN, the last electron at a charge of −2 is bound hardly more deeply, if at all, than one that traps itself in the perfect crystal, which gains 0.42 eV with its self-interaction avoided. So it may belong or pass to the host, and that charge may not be stable. In such a compound of Nb, HSE06's gap may be too wide as well as too narrow, and the levels' depths err with it.", "The remaining notes are on the crystal's structure and ground state.", "The crystal lies 51 meV per atom above another structure of this formula, one from the Materials Project in space group C2/m too but with its atoms arranged differently."], "on_the_method": {"known_error": "This sort of defect wasn't checked systematically, but donors' levels deeper than 0.1 eV were 0.3 eV from measured ones on average, and anion vacancies' 0.5 eV."}}, "run_times": {"this_property": ["Our DFT code, r²SCAN single point (12 atoms, 72 k-points): 9 s on 4 vCPUs (AMD EPYC).", "Our DFT code, HSE06 single point with band energies (12 atoms, 36 k-points, bands at 4 k-points): 29 s on 16 vCPUs (AMD EPYC).", "Our DFT code, r²SCAN single point with band energies (12 atoms, 128 k-points, bands at 4 k-points): 12 s on 4 vCPUs (AMD EPYC).", "Our DFT code, r²SCAN DFPT Γ-point phonons, permittivity and Born charges with their ground state (12 atoms, 72 k-points, further k-points of its own for the field's response): 18 s on 16 vCPUs (AMD EPYC).", "pydefect, finite-size charge corrections, 22 runs: 2 to 4 s each on 4 vCPUs, summing to 57 s.", "Its runs, timed or not, include those on the perfect crystal, and the semilocal search for the defect's structures."]}}